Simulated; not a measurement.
{"formula": "Ti4AgAu", "space_group": "P4/mmm", "property": "Bader charges", "method": {"name": "r²SCAN, with Bader's analysis of the density", "program": "our DFT code", "known_error": "In our tests on over 100 crystals, our DFT code's and VASP's mean charges of an element differed by 0.01 e in the median, and by about 0.3 e at most, in perchlorates, where our DFT code's match a calculation with all the electrons."}, "notes": ["A Bader charge is not an oxidation state: in a salt it's usually smaller, and in an alloy it also counts how the atoms share the space.", "Our own script averages the atoms' charges, and gives any maximum of the density on a bond between two like atoms of a non-metal or metalloid to those atoms.", "Electrons between the atoms, as in an electride, count as an atom's unless the density has a maximum there.", "The values leave out spin–orbit coupling."], "caution": "Some of these results are doubtful; see the notes after them.", "values": {"mean_charges_e": {"Ti": null, "Ag": -1.04, "Au": -1.32}, "mean_basin_volumes_Å3": {"Ti": 13.6, "Ag": 22.1, "Au": 23.0}, "electrons_outside_the_atoms_per_formula_unit": null}, "structure": {"cell": {"a": 2.979, "c": 11.514}, "sites": [["Ti", "2g", 0, 0, 0.3332], ["Ti", "2h", 0.5, 0.5, 0.1726], ["Ag", "1a", 0, 0, 0], ["Au", "1d", 0.5, 0.5, 0.5]], "relaxed_in": "r²SCAN", "starting_structure": "a calculated one from the Open Quantum Materials Database"}, "ground_state": {"method": "r²SCAN", "program": "our DFT code", "energy_above_hull_meV_per_atom": 72, "magnetic_order": "none"}, "notes_on_the_results": {"notes": ["The density has maxima away from the nuclei, whose 0.63 electrons per formula unit belong to no atom.", "Some are so faint that a small change of the density could remove them. Ti has +0.75 e with them and about +0.59 without, so its charge is not settled.", "The basins leave out 3% of the cell, where the density is under 0.001 electrons per bohr³ or belongs to no atom."]}, "run_times": {"this_property": ["Our DFT code, r²SCAN single point with Bader charges (6 atoms, 864 k-points): 29 s on 4 vCPUs (AMD EPYC)."]}}